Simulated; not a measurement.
{"material": "FeB₄ on GaN(0001)", "family": "contacts to nitride semiconductors", "design": {"semiconductor": "GaN", "face": "(0001)", "contact": "FeB4"}, "name": "FeB₄ on GaN(0001)", "semiconductor": "GaN", "semiconductor_face": "(0001)", "contact": "FeB4", "contact_structure": "relaxed from COD 1512396", "contact_space_group": "Pnnm", "spin": "none, so any magnetic order is left out", "terminating_element": null, "segregated_element": null, "method": "Periodic cells of alternating semiconductor and contact, each with two interfaces and its own orientation of the contact, which takes the strain. The learned potential PET-MAD chose each cell's endings and arrangement. Our DFT code then relaxed all but the semiconductor's middle in r²SCAN (PAW, 480 eV). A barrier joins r²SCAN's Fermi level to the bulk's HSE06 band edges through the electrostatic potential in that middle, with spin–orbit coupling in the valence edge. It is the named face's, and the interface energy is the mean of that face's and the opposite one's. The interface energy is against the bulk semiconductor and the strained contact, whose strain energy is the learned potential's, at the chemical potentials given, which are in the middle of any range that is left free, and against the pure element for any added atoms. That with no reservoir has each cell at the potentials that favour it least, of those that the two crystals allow. A relaxation has settled once its forces are under 0.12 eV/Å and the next step promises under 0.03 eV, or once they are under 0.35 eV/Å and two steps have gained under 0.03 eV.", "check_against_measurements": {"summary": "This method failed its comparison with measurements on such contacts. Against published electron barriers of 13 contacts on GaN and AlN, it was 1.16 eV off (root mean square), though studies of n-type and p-type layers differ by more than that among themselves. Within one study, the difference between two contacts was 1.00 eV off, which is worse than the 0.42 eV of predicting none. AlGaN₂, BN, most compounds and interface energies are unchecked. That comparison came before the search was made to favour stoichiometric faces, and a rerun of most of its cases was still worse than predicting none. The calculated gaps of GaN and AlN are 3.15 and 5.61 eV, against a measured 3.43 (Liu et al., MRS Proceedings) and 6.02 (Physical Review B 82, 075208, 2010). So these values are this method's, and aren't known to be a real contact's.", "properties": {}}, "notes": ["on this polar face the barrier is rough, as the potential's slope in the semiconductor's middle is followed in a straight line to the face", "every interface is clean and at 0 K; the search lets the outer 3 to 4 Å of each crystal mix, which for a reactive metal can take up most or all of the contact, as that may be only 11 Å thick", "the search is short and can miss the lowest arrangement, and the barriers have no image lowering or band bending", "the k-mesh is shifted to leave out the zone's centre, so states at a band's very edge aren't sampled; a negative barrier means that the Fermi level lies in the band, and its size is rough", "VASP supplied the band edges' small steps from the k-mesh to the true extrema, and the spin–orbit shift", "in choosing the cells, any more or less N than a stoichiometric face has was priced at whichever end of the semiconductor's range of chemical potentials favours it least", "the search could add or remove outer atoms, so the element that meets the contact needn't be the one that usually ends this face"], "electron_barrier_eV": 1.05, "hole_barrier_eV": 2.1, "hse06_band_gap_eV": 3.15, "interface_energy_J_per_m2": 1.85, "interface_energy_with_no_reservoir_J_per_m2": 1.96, "values_are": "means over the cells", "cells_without_a_result": 0, "barrier_standard_error_eV": 0.22, "barrier_standard_error_is": "from these cells' scatter", "chemical_potentials_against_the_elements_eV": {"Ga": -0.65, "N": -0.65, "Fe": -0.23, "B": -0.06}, "cells": [{"contact_face": "(100)", "contact_strains_percent": [6.4, 5.2], "area_angstrom2": 35.2, "formula": "B47Fe14Ga36N36", "electron_barrier_eV": 0.83, "hole_barrier_eV": 2.32, "interface_energy_J_per_m2": 1.69, "rough_electron_barrier_at_the_opposite_face_eV": 0.0, "k_mesh": [6, 6, 1], "largest_force_eV_per_angstrom": 0.131, "relaxation_settled": true, "thickest_mixed_layer_angstrom": 0.0, "contact_atoms": 61, "contact_atoms_over_3.6_angstrom_from_the_semiconductors": 40, "structure_from_the_learned_potential": {"lattice_angstrom": [[6.377, 0.0, 0.0], [-3.188, 5.523, 0.0], [-1.667, 0.897, 36.937]], "species": ["B", "B", "B", "B", "B", "B", "B", "B", "Fe", "Fe", "Fe", "B", "B", "B", "B", "B", "B", "B", "N", "N", "N", "N", "Ga", "Ga", "Ga", "Ga", "N", "N", "N", "N", "Ga", "Ga", "Ga", "Ga", "N", "N", "N", "N", "Ga", "Ga", "Ga", "Ga", "N", "N", "N", "N", "Ga", "Ga", "Ga", "Ga", "N", "N", "N", "N", "Ga", "Ga", "Ga", "Ga", "N", "N", "N", "N", "Ga", "Ga", "Ga", "Ga", "N", "N", "N", "N", "Ga", "Ga", "Ga", "Ga", "N", "N", "N", "N", "Ga", "Ga", "Ga", "Ga", "N", "N", "N", "N", "Ga", "Ga", "Ga", "Ga", "Fe", "Fe", "Fe", "B", "B", "B", "B", "B", "B", "B", "B", "Fe", "Fe", "B", "B", "B", "B", "B", "B", "B", "B", "Fe", "Fe", "B", "B", "B", "B", "B", "B", "B", "B", "Fe", "Fe", "B", "B", "B", "B", "B", "B", "B", "B", "Fe", "Fe"], "cartesian_positions_angstrom": [[3.244, 5.149, -15.144], [0.072, 5.173, -15.121], [0.078, 3.471, -14.78], [4.811, 2.506, -14.793], [3.212, 3.443, -14.697], [1.686, 0.633, -14.696], [4.929, 0.723, -14.626], [1.67, 2.36, -14.482], [-1.503, 4.38, -13.744], [1.57, 4.394, -13.708], [-0.163, 2.058, -13.37], [1.612, 0.935, -12.944], [4.756, 0.823, -12.847], [3.221, 3.614, -12.828], [0.032, 0.044, -12.308], [3.187, 0.372, -12.189], [1.848, 2.629, -12.178], [4.613, 2.657, -12.169], [3.201, 5.506, -10.766], [3.18, 0.031, -10.724], [1.614, 2.753, -10.698], [4.777, 2.752, -10.675], [1.598, 4.614, -10.087], [0.009, 1.825, -10.074], [-1.591, 4.609, -10.07], [3.195, 1.852, -9.965], [1.594, 4.605, -8.14], [0.005, 1.838, -8.128], [-1.589, 4.604, -8.128], [3.191, 1.842, -8.062], [3.19, 5.522, -7.461], [1.586, 2.77, -7.449], [-1.579, 2.767, -7.448], [0.004, 5.514, -7.446], [0.0, -0.001, -5.523], [4.787, 2.763, -5.514], [0.002, 5.519, -5.513], [1.592, 2.764, -5.515], [1.597, 4.603, -4.859], [3.19, 1.842, -4.864], [-1.594, 4.603, -4.86], [0.002, 1.84, -4.86], [1.594, 4.602, -2.917], [3.188, 1.841, -2.917], [-1.594, 4.602, -2.917], [0.0, 1.841, -2.917], [0.0, 0.0, -2.277], [4.783, 2.761, -2.277], [0.0, 5.522, -2.277], [1.594, 2.761, -2.277], [0.0, 0.0, -0.32], [4.783, 2.761, -0.32], [0.0, 5.522, -0.32], [1.594, 2.761, -0.32], [1.594, 4.602, 0.32], [3.188, 1.841, 0.32], [-1.594, 4.602, 0.32], [0.0, 1.841, 0.32], [1.594, 4.602, 2.277], [3.188, 1.841, 2.277], [-1.594, 4.602, 2.277], [0.0, 1.841, 2.277], [0.0, 0.0, 2.917], [4.783, 2.761, 2.917], [0.0, 5.522, 2.917], [1.594, 2.761, 2.917], [-0.001, 0.002, 4.886], [4.782, 2.761, 4.888], [-0.001, 5.519, 4.879], [1.593, 2.761, 4.888], [1.592, 4.605, 5.495], [3.188, 1.834, 5.49], [-1.594, 4.605, 5.495], [-0.001, 1.842, 5.502], [3.186, 1.824, 7.464], [1.591, 4.607, 7.471], [-1.596, 4.607, 7.472], [-0.002, 1.845, 7.494], [4.759, 2.768, 8.055], [1.614, 2.769, 8.056], [3.186, 5.514, 8.074], [-0.002, 5.515, 8.106], [-0.005, 5.5, 10.078], [3.182, 5.496, 10.064], [1.641, 2.78, 10.047], [4.725, 2.779, 10.047], [-0.005, 1.881, 10.497], [-1.568, 4.6, 10.743], [1.558, 4.601, 10.747], [3.184, 1.782, 10.748], [-0.001, 0.245, 12.251], [1.404, 2.548, 12.45], [-1.417, 2.551, 12.448], [-1.641, 4.48, 13.059], [1.628, 4.48, 13.063], [3.183, 1.744, 13.212], [4.721, 0.741, 13.32], [1.643, 0.742, 13.331], [3.182, 3.514, 13.46], [-0.005, 3.584, 13.532], [-0.01, 1.776, 13.634], [-0.003, 5.421, 14.473], [3.173, 5.369, 14.599], [3.183, 1.796, 15.409], [3.183, 3.522, 15.403], [-0.008, 1.79, 15.467], [-0.007, 3.552, 15.444], [1.612, 0.788, 15.604], [4.754, 0.788, 15.614], [-1.61, 4.58, 15.929], [1.594, 4.578, 15.932], [4.782, 2.531, 16.694], [1.578, 2.532, 16.69], [4.765, 0.487, 17.48], [1.598, 0.486, 17.469], [-1.602, 4.285, 17.747], [1.59, 4.286, 17.751], [-0.004, 1.534, 17.78], [3.18, 1.546, 17.788], [-0.003, 3.26, 18.127], [3.178, 3.266, 18.148], [3.189, 5.321, 18.88], [-0.016, 5.334, 18.872], [-0.006, 1.87, 19.602], [3.175, 1.869, 19.607], [-0.002, 3.599, 19.944], [3.176, 3.585, 19.998], [4.781, 0.821, 19.978], [1.588, 0.839, 20.001], [-1.585, 4.642, 20.309], [1.554, 4.646, 20.34], [4.813, 2.544, 21.031], [1.559, 2.601, 21.042]]}, "structure_relaxed_in_r2scan": {"lattice_angstrom": [[6.377, 0.0, 0.0], [-3.188, 5.523, 0.0], [-1.715, 0.923, 37.157]], "species": ["B", "B", "B", "B", "B", "B", "B", "B", "Fe", "Fe", "Fe", "B", "B", "B", "B", "B", "B", "B", "N", "N", "N", "N", "Ga", "Ga", "Ga", "Ga", "N", "N", "N", "N", "Ga", "Ga", "Ga", "Ga", "N", "N", "N", "N", "Ga", "Ga", "Ga", "Ga", "N", "N", "N", "N", "Ga", "Ga", "Ga", "Ga", "N", "N", "N", "N", "Ga", "Ga", "Ga", "Ga", "N", "N", "N", "N", "Ga", "Ga", "Ga", "Ga", "N", "N", "N", "N", "Ga", "Ga", "Ga", "Ga", "N", "N", "N", "N", "Ga", "Ga", "Ga", "Ga", "N", "N", "N", "N", "Ga", "Ga", "Ga", "Ga", "Fe", "Fe", "Fe", "B", "B", "B", "B", "B", "B", "B", "B", "Fe", "Fe", "B", "B", "B", "B", "B", "B", "B", "B", "Fe", "Fe", "B", "B", "B", "B", "B", "B", "B", "B", "Fe", "Fe", "B", "B", "B", "B", "B", "B", "B", "B", "Fe", "Fe"], "cartesian_positions_angstrom": [[3.26, 5.13, -15.121], [0.098, 5.119, -15.133], [0.126, 3.424, -14.731], [4.854, 2.487, -14.772], [3.236, 3.406, -14.726], [1.735, 0.596, -14.687], [4.973, 0.705, -14.624], [1.648, 2.296, -14.427], [-1.517, 4.334, -13.735], [1.644, 4.407, -13.728], [-0.25, 1.979, -13.291], [1.606, 0.951, -12.975], [4.672, 0.784, -12.83], [3.224, 3.63, -12.78], [0.043, -0.0, -12.328], [3.137, 0.411, -12.168], [1.933, 2.578, -12.17], [4.648, 2.681, -12.139], [3.193, 5.505, -10.76], [3.158, 0.038, -10.694], [1.626, 2.742, -10.687], [4.762, 2.761, -10.64], [1.584, 4.607, -10.111], [0.009, 1.83, -10.109], [-1.603, 4.614, -10.062], [3.191, 1.849, -9.942], [1.589, 4.601, -8.136], [0.004, 1.836, -8.129], [-1.594, 4.603, -8.108], [3.191, 1.838, -8.031], [3.184, 5.522, -7.472], [1.582, 2.766, -7.456], [-1.576, 2.764, -7.453], [0.002, 5.508, -7.448], [-0.005, 0.0, -5.517], [4.786, 2.763, -5.505], [-0.001, 5.518, -5.503], [1.588, 2.766, -5.507], [1.593, 4.603, -4.863], [3.186, 1.842, -4.872], [-1.599, 4.603, -4.866], [-0.002, 1.84, -4.865], [1.594, 4.602, -2.917], [3.188, 1.841, -2.917], [-1.594, 4.602, -2.917], [0.0, 1.841, -2.917], [0.0, 0.0, -2.277], [4.783, 2.761, -2.277], [0.0, 5.522, -2.277], [1.594, 2.761, -2.277], [0.0, 0.0, -0.32], [4.783, 2.761, -0.32], [0.0, 5.522, -0.32], [1.594, 2.761, -0.32], [1.594, 4.602, 0.32], [3.188, 1.841, 0.32], [-1.594, 4.602, 0.32], [0.0, 1.841, 0.32], [1.594, 4.602, 2.277], [3.188, 1.841, 2.277], [-1.594, 4.602, 2.277], [0.0, 1.841, 2.277], [0.0, 0.0, 2.917], [4.783, 2.761, 2.917], [0.0, 5.522, 2.917], [1.594, 2.761, 2.917], [-0.001, -0.003, 4.862], [4.782, 2.762, 4.87], [-0.001, 5.515, 4.862], [1.593, 2.763, 4.87], [1.595, 4.607, 5.516], [3.188, 1.829, 5.501], [-1.596, 4.608, 5.515], [0.0, 1.834, 5.507], [3.192, 1.811, 7.442], [1.6, 4.611, 7.471], [-1.594, 4.611, 7.469], [0.006, 1.825, 7.455], [4.777, 2.754, 8.057], [1.61, 2.756, 8.062], [3.192, 5.519, 8.135], [0.002, 5.51, 8.152], [-0.001, 5.486, 10.126], [3.19, 5.506, 10.121], [1.623, 2.754, 9.982], [4.765, 2.75, 9.972], [0.002, 1.913, 10.664], [-1.571, 4.526, 10.78], [1.573, 4.537, 10.776], [3.194, 1.818, 10.78], [0.01, 0.122, 12.29], [1.542, 2.504, 12.732], [-1.605, 2.523, 12.716], [-1.647, 4.41, 13.278], [1.627, 4.406, 13.275], [3.17, 1.6, 13.455], [4.73, 0.658, 13.382], [1.596, 0.666, 13.441], [3.167, 3.362, 13.836], [-0.023, 3.462, 13.73], [-0.039, 1.687, 13.646], [-0.026, 5.383, 14.681], [3.146, 5.362, 14.754], [3.171, 1.833, 15.524], [3.155, 3.545, 15.649], [-0.023, 1.823, 15.547], [-0.035, 3.555, 15.625], [1.577, 0.793, 15.776], [4.744, 0.799, 15.795], [-1.617, 4.583, 16.097], [1.566, 4.584, 16.099], [4.758, 2.542, 16.895], [1.566, 2.538, 16.89], [4.75, 0.503, 17.668], [1.573, 0.502, 17.66], [-1.613, 4.3, 17.919], [1.57, 4.299, 17.918], [-0.018, 1.537, 17.999], [3.163, 1.546, 18.003], [-0.023, 3.268, 18.304], [3.16, 3.27, 18.317], [3.159, 5.316, 19.08], [-0.028, 5.327, 19.067], [-0.016, 1.854, 19.822], [3.157, 1.848, 19.823], [-0.031, 3.586, 20.142], [3.16, 3.573, 20.18], [4.752, 0.81, 20.218], [1.564, 0.816, 20.237], [-1.612, 4.621, 20.516], [1.531, 4.621, 20.517], [4.793, 2.552, 21.224], [1.564, 2.591, 21.234]]}}, {"contact_face": "(001)", "contact_strains_percent": [5.9, 5.2], "area_angstrom2": 52.8, "formula": "B67Fe20Ga54N54", "electron_barrier_eV": 1.27, "hole_barrier_eV": 1.89, "interface_energy_J_per_m2": 2.0, "rough_electron_barrier_at_the_opposite_face_eV": 0.27, "k_mesh": [6, 4, 1], "largest_force_eV_per_angstrom": 0.096, "relaxation_settled": true, "thickest_mixed_layer_angstrom": 0.0, "contact_atoms": 87, "contact_atoms_over_3.6_angstrom_from_the_semiconductors": 57, "structure_from_the_learned_potential": {"lattice_angstrom": [[0.0, 5.523, 0.0], [-9.565, 0.0, 0.0], [0.932, 1.193, 36.422]], "species": ["B", "B", "B", "Fe", "B", "B", "Fe", "B", "B", "B", "Fe", "B", "B", "B", "Fe", "Fe", "B", "B", "B", "B", "B", "Fe", "Fe", "B", "B", "B", "B", "B", "N", "N", "N", "N", "N", "N", "Ga", "Ga", "Ga", "Ga", "Ga", "Ga", "N", "N", "N", "N", "N", "N", "Ga", "Ga", "Ga", "Ga", "Ga", "Ga", "N", "N", "N", "N", "N", "N", "Ga", "Ga", "Ga", "Ga", "Ga", "Ga", "N", "N", "N", "N", "N", "N", "Ga", "Ga", "Ga", "Ga", "Ga", "Ga", "N", "N", "N", "N", "N", "N", "Ga", "Ga", "Ga", "Ga", "Ga", "Ga", "N", "N", "N", "N", "N", "N", "Ga", "Ga", "Ga", "Ga", "Ga", "Ga", "N", "N", "N", "N", "N", "N", "Ga", "Ga", "Ga", "Ga", "Ga", "Ga", "N", "N", "N", "Ga", "N", "N", "N", "Ga", "Ga", "Ga", "Ga", "Ga", "N", "N", "N", "N", "Ga", "N", "Ga", "Ga", "Ga", "Ga", "Ga", "N", "Fe", "B", "B", "Fe", "B", "B", "B", "Fe", "B", "B", "B", "B", "B", "B", "Fe", "B", "B", "B", "Fe", "Fe", "Fe", "B", "B", "B", "B", "B", "B", "B", "B", "B", "B", "Fe", "Fe", "B", "B", "B", "B", "B", "B", "Fe", "Fe", "B", "B", "B", "B", "B", "B", "B", "B", "B", "B", "Fe", "Fe", "B", "B", "B", "B", "B", "B"], "cartesian_positions_angstrom": [[-5.753, 3.607, -15.082], [-8.028, 3.463, -15.041], [-1.331, 3.791, -15.032], [-2.086, 1.716, -15.017], [-0.95, 0.007, -15.007], [-2.811, 5.176, -14.995], [-6.807, 1.739, -15.004], [-7.758, 5.303, -14.982], [-3.159, 3.464, -14.98], [-5.746, 5.398, -14.961], [-9.349, 4.512, -13.796], [-8.498, 2.434, -13.633], [-5.433, 2.61, -13.622], [-0.7, 2.727, -13.591], [-4.33, 4.426, -13.614], [-6.82, 4.223, -13.589], [-3.594, 2.432, -13.53], [-0.366, 0.963, -13.507], [-5.376, 0.815, -13.471], [-3.392, 0.657, -13.433], [-8.006, 0.56, -13.356], [-1.99, 1.746, -12.531], [-6.971, 2.055, -12.503], [-1.467, 3.688, -12.223], [-6.551, 0.149, -12.154], [-0.812, 5.41, -12.105], [-5.003, 3.23, -12.111], [-2.701, 5.268, -12.072], [-1.499, 2.854, -10.836], [-7.877, 2.678, -10.791], [-0.122, 5.499, -10.715], [-4.804, 2.835, -10.728], [-6.403, 5.512, -10.681], [-3.168, 5.481, -10.621], [-8.03, 4.518, -10.18], [-3.163, 1.874, -10.156], [-9.482, 1.833, -10.159], [-4.794, 4.658, -10.004], [-6.378, 1.833, -9.965], [-1.61, 4.612, -9.85], [-3.174, 1.858, -8.189], [-7.985, 4.596, -8.183], [-9.56, 1.84, -8.172], [-4.789, 4.615, -8.084], [-6.354, 1.84, -8.064], [-1.597, 4.59, -7.982], [-7.982, 2.773, -7.473], [-9.534, 0.014, -7.456], [-6.405, 5.506, -7.454], [-4.756, 2.769, -7.446], [-1.577, 2.725, -7.443], [-3.205, 0.03, -7.434], [-6.385, -0.005, -5.516], [-7.973, 2.764, -5.528], [-3.194, 0.012, -5.505], [-4.773, 2.762, -5.513], [0.011, 0.005, -5.517], [-1.591, 2.749, -5.51], [-7.972, 4.599, -4.857], [0.008, 1.84, -4.857], [-4.786, 4.606, -4.86], [-6.377, 1.842, -4.869], [-1.59, 4.603, -4.871], [-3.185, 1.845, -4.848], [-7.971, 4.602, -2.917], [0.0, 1.841, -2.917], [-4.783, 4.602, -2.917], [-6.377, 1.841, -2.917], [-1.594, 4.602, -2.917], [-3.188, 1.841, -2.917], [-6.377, 0.0, -2.277], [-7.971, 2.761, -2.277], [-3.188, 0.0, -2.277], [-4.783, 2.761, -2.277], [0.0, 0.0, -2.277], [-1.594, 2.761, -2.277], [-6.377, 0.0, -0.32], [-7.971, 2.761, -0.32], [-3.188, 0.0, -0.32], [-4.783, 2.761, -0.32], [0.0, 0.0, -0.32], [-1.594, 2.761, -0.32], [-7.971, 4.602, 0.32], [0.0, 1.841, 0.32], [-4.783, 4.602, 0.32], [-6.377, 1.841, 0.32], [-1.594, 4.602, 0.32], [-3.188, 1.841, 0.32], [-7.971, 4.602, 2.277], [0.0, 1.841, 2.277], [-4.783, 4.602, 2.277], [-6.377, 1.841, 2.277], [-1.594, 4.602, 2.277], [-3.188, 1.841, 2.277], [-6.377, 0.0, 2.917], [-7.971, 2.761, 2.917], [-3.188, 0.0, 2.917], [-4.783, 2.761, 2.917], [0.0, 0.0, 2.917], [-1.594, 2.761, 2.917], [-6.384, 0.0, 4.879], [-7.973, 2.763, 4.875], [-3.188, -0.005, 4.873], [-4.784, 2.761, 4.872], [0.002, -0.002, 4.875], [-1.591, 2.761, 4.885], [-7.976, 4.6, 5.516], [0.008, 1.834, 5.504], [-4.786, 4.603, 5.496], [-6.38, 1.845, 5.502], [-1.59, 4.608, 5.504], [-3.192, 1.836, 5.494], [-4.787, 4.606, 7.452], [-6.381, 1.857, 7.457], [-7.984, 4.599, 7.487], [-1.586, 2.751, 8.028], [-9.551, 1.825, 7.472], [-1.589, 4.611, 7.479], [-3.194, 1.829, 7.457], [-6.38, 0.017, 8.079], [-4.785, 2.77, 8.076], [-9.563, 5.525, 8.131], [-7.971, 2.757, 8.123], [-3.201, 5.511, 8.087], [-6.384, 0.044, 10.003], [-4.75, 2.78, 10.04], [-7.978, 2.76, 10.084], [-3.205, 5.498, 10.086], [-3.165, 1.832, 10.573], [-0.016, 5.534, 10.177], [-1.638, 4.526, 10.672], [-7.908, 4.598, 10.722], [-6.354, 1.872, 10.747], [-4.847, 4.618, 10.741], [-9.587, 1.919, 10.814], [-1.593, 2.741, 9.967], [-0.119, 5.395, 12.421], [-7.356, 4.685, 12.83], [-5.358, 4.942, 12.84], [-1.131, 2.734, 13.008], [-4.985, 1.079, 12.925], [-1.774, 0.815, 13.007], [-1.808, 4.625, 12.998], [-5.983, 2.822, 13.085], [-6.692, 0.739, 13.088], [-9.481, 4.046, 14.037], [-2.783, 3.598, 14.113], [-4.291, 2.17, 14.149], [-2.462, 1.872, 14.179], [-4.658, 3.926, 14.139], [-3.468, 0.111, 14.193], [-7.642, 3.602, 14.207], [-9.063, 2.272, 14.228], [-7.282, 1.894, 14.274], [-8.245, 0.13, 14.502], [-1.142, 2.894, 15.582], [-5.883, 2.891, 15.614], [-4.757, 1.138, 15.627], [-2.267, 4.626, 15.616], [-0.02, 1.19, 15.621], [-1.898, 0.82, 15.644], [-5.125, 4.945, 15.646], [-0.394, 4.963, 15.631], [-7.015, 4.604, 15.667], [-6.618, 0.827, 15.685], [-2.378, 1.867, 17.072], [-7.148, 1.877, 17.089], [-3.506, 0.126, 17.084], [-8.294, 0.147, 17.014], [-4.643, 3.913, 17.077], [-9.465, 3.93, 17.071], [-4.263, 2.184, 17.073], [-9.047, 2.224, 17.082], [-2.754, 3.592, 17.072], [-7.556, 3.583, 17.097], [-5.9, 2.875, 18.516], [-1.126, 2.91, 18.528], [-5.151, 4.941, 18.515], [-0.373, 4.982, 18.513], [-2.261, 4.634, 18.521], [-7.054, 4.631, 18.522], [-1.864, 0.835, 18.518], [-6.67, 0.828, 18.533], [-4.76, 1.138, 18.519], [-9.536, 1.182, 18.517], [-2.375, 1.855, 19.976], [-7.148, 1.902, 19.974], [-3.499, 0.121, 20.004], [-8.296, 0.165, 20.032], [-4.612, 3.86, 19.914], [-9.462, 3.945, 19.964], [-4.292, 2.136, 19.962], [-9.057, 2.236, 19.955], [-2.718, 3.581, 19.96], [-7.55, 3.617, 19.955]]}, "structure_relaxed_in_r2scan": {"lattice_angstrom": [[0.0, 5.523, 0.0], [-9.565, 0.0, 0.0], [0.893, 1.115, 36.395]], "species": ["B", "B", "B", "Fe", "B", "B", "Fe", "B", "B", "B", "Fe", "B", "B", "B", "Fe", "Fe", "B", "B", "B", "B", "B", "Fe", "Fe", "B", "B", "B", "B", "B", "N", "N", "N", "N", "N", "N", "Ga", "Ga", "Ga", "Ga", "Ga", "Ga", "N", "N", "N", "N", "N", "N", "Ga", "Ga", "Ga", "Ga", "Ga", "Ga", "N", "N", "N", "N", "N", "N", "Ga", "Ga", "Ga", "Ga", "Ga", "Ga", "N", "N", "N", "N", "N", "N", "Ga", "Ga", "Ga", "Ga", "Ga", "Ga", "N", "N", "N", "N", "N", "N", "Ga", "Ga", "Ga", "Ga", "Ga", "Ga", "N", "N", "N", "N", "N", "N", "Ga", "Ga", "Ga", "Ga", "Ga", "Ga", "N", "N", "N", "N", "N", "N", "Ga", "Ga", "Ga", "Ga", "Ga", "Ga", "N", "N", "N", "Ga", "N", "N", "N", "Ga", "Ga", "Ga", "Ga", "Ga", "N", "N", "N", "N", "Ga", "N", "Ga", "Ga", "Ga", "Ga", "Ga", "N", "Fe", "B", "B", "Fe", "B", "B", "B", "Fe", "B", "B", "B", "B", "B", "B", "Fe", "B", "B", "B", "Fe", "Fe", "Fe", "B", "B", "B", "B", "B", "B", "B", "B", "B", "B", "Fe", "Fe", "B", "B", "B", "B", "B", "B", "Fe", "Fe", "B", "B", "B", "B", "B", "B", "B", "B", "B", "B", "Fe", "Fe", "B", "B", "B", "B", "B", "B"], "cartesian_positions_angstrom": [[-5.719, 3.581, -15.068], [-8.038, 3.422, -15.034], [-1.287, 3.782, -15.045], [-2.07, 1.713, -15.161], [-0.954, 0.009, -15.013], [-2.813, 5.178, -15.006], [-6.835, 1.682, -15.112], [-7.727, 5.244, -14.986], [-3.111, 3.469, -14.993], [-5.742, 5.373, -14.948], [-9.327, 4.516, -13.838], [-8.443, 2.335, -13.636], [-5.321, 2.611, -13.642], [-0.625, 2.712, -13.587], [-4.337, 4.469, -13.636], [-6.811, 4.096, -13.575], [-3.554, 2.429, -13.535], [-0.273, 0.952, -13.475], [-5.289, 0.856, -13.498], [-3.399, 0.673, -13.392], [-7.938, 0.514, -13.398], [-1.935, 1.692, -12.619], [-6.856, 1.996, -12.541], [-1.414, 3.611, -12.217], [-6.516, 0.088, -12.208], [-0.825, 5.368, -12.12], [-5.144, 3.206, -12.079], [-2.693, 5.334, -12.052], [-1.508, 2.85, -10.816], [-7.888, 2.658, -10.75], [-0.133, 5.472, -10.7], [-4.808, 2.867, -10.691], [-6.403, 5.503, -10.71], [-3.162, 5.485, -10.592], [-8.035, 4.505, -10.2], [-3.165, 1.89, -10.188], [-9.499, 1.812, -10.166], [-4.791, 4.674, -9.994], [-6.376, 1.831, -9.987], [-1.614, 4.595, -9.84], [-3.181, 1.862, -8.178], [-7.985, 4.598, -8.18], [-9.564, 1.838, -8.155], [-4.794, 4.62, -8.07], [-6.356, 1.834, -8.066], [-1.6, 4.59, -7.965], [-7.981, 2.77, -7.492], [-9.536, 0.011, -7.461], [-6.411, 5.508, -7.456], [-4.762, 2.766, -7.458], [-1.584, 2.722, -7.445], [-3.208, 0.035, -7.439], [-6.387, -0.005, -5.509], [-7.974, 2.764, -5.529], [-3.196, 0.012, -5.499], [-4.774, 2.764, -5.511], [0.009, 0.004, -5.51], [-1.593, 2.748, -5.502], [-7.974, 4.597, -4.862], [0.007, 1.84, -4.863], [-4.788, 4.605, -4.865], [-6.38, 1.843, -4.876], [-1.592, 4.603, -4.876], [-3.189, 1.846, -4.852], [-7.971, 4.602, -2.917], [0.0, 1.841, -2.917], [-4.783, 4.602, -2.917], [-6.377, 1.841, -2.917], [-1.594, 4.602, -2.917], [-3.188, 1.841, -2.917], [-6.377, 0.0, -2.277], [-7.971, 2.761, -2.277], [-3.188, 0.0, -2.277], [-4.783, 2.761, -2.277], [0.0, 0.0, -2.277], [-1.594, 2.761, -2.277], [-6.377, 0.0, -0.32], [-7.971, 2.761, -0.32], [-3.188, 0.0, -0.32], [-4.783, 2.761, -0.32], [0.0, 0.0, -0.32], [-1.594, 2.761, -0.32], [-7.971, 4.602, 0.32], [0.0, 1.841, 0.32], [-4.783, 4.602, 0.32], [-6.377, 1.841, 0.32], [-1.594, 4.602, 0.32], [-3.188, 1.841, 0.32], [-7.971, 4.602, 2.277], [0.0, 1.841, 2.277], [-4.783, 4.602, 2.277], [-6.377, 1.841, 2.277], [-1.594, 4.602, 2.277], [-3.188, 1.841, 2.277], [-6.377, 0.0, 2.917], [-7.971, 2.761, 2.917], [-3.188, 0.0, 2.917], [-4.783, 2.761, 2.917], [0.0, 0.0, 2.917], [-1.594, 2.761, 2.917], [-6.383, 0.0, 4.872], [-7.972, 2.765, 4.866], [-3.189, -0.004, 4.86], [-4.784, 2.763, 4.857], [-0.001, -0.004, 4.862], [-1.591, 2.762, 4.874], [-7.979, 4.602, 5.523], [0.009, 1.832, 5.506], [-4.784, 4.6, 5.509], [-6.375, 1.849, 5.513], [-1.594, 4.61, 5.513], [-3.196, 1.837, 5.498], [-4.785, 4.601, 7.452], [-6.369, 1.862, 7.455], [-7.994, 4.602, 7.481], [-1.593, 2.743, 8.036], [-9.551, 1.818, 7.456], [-1.595, 4.614, 7.471], [-3.196, 1.83, 7.436], [-6.381, 0.016, 8.081], [-4.765, 2.765, 8.124], [-9.574, 5.523, 8.143], [-7.971, 2.751, 8.122], [-3.208, 5.527, 8.109], [-6.402, 0.037, 9.987], [-4.721, 2.767, 10.073], [-7.978, 2.749, 10.065], [-3.216, 5.518, 10.073], [-3.107, 1.834, 10.772], [-0.031, 5.533, 10.191], [-1.674, 4.508, 10.626], [-7.93, 4.587, 10.711], [-6.352, 1.862, 10.756], [-4.843, 4.63, 10.741], [-9.591, 1.921, 10.814], [-1.585, 2.729, 9.942], [-0.232, 5.313, 12.409], [-7.381, 4.61, 12.8], [-5.499, 4.842, 12.787], [-1.258, 2.646, 12.988], [-4.996, 0.922, 12.95], [-1.941, 0.772, 12.935], [-1.904, 4.573, 13.012], [-6.046, 2.664, 13.092], [-6.696, 0.644, 13.026], [-9.579, 3.946, 13.992], [-2.84, 3.521, 14.147], [-4.383, 2.08, 14.17], [-2.525, 1.792, 14.211], [-4.726, 3.854, 14.128], [-3.494, 0.044, 14.389], [-7.697, 3.511, 14.166], [-9.166, 2.165, 14.195], [-7.382, 1.792, 14.218], [-8.342, 0.021, 14.472], [-1.235, 2.814, 15.534], [-5.942, 2.802, 15.604], [-4.852, 1.071, 15.67], [-2.283, 4.526, 15.662], [-0.071, 1.12, 15.637], [-1.923, 0.758, 15.686], [-5.202, 4.841, 15.662], [-0.436, 4.884, 15.647], [-7.11, 4.494, 15.667], [-6.721, 0.739, 15.693], [-2.397, 1.791, 17.092], [-7.183, 1.782, 17.125], [-3.55, 0.034, 16.944], [-8.38, 0.051, 16.943], [-4.734, 3.815, 17.086], [-9.527, 3.818, 17.057], [-4.29, 2.141, 17.113], [-9.011, 2.171, 17.117], [-2.851, 3.453, 17.108], [-7.668, 3.448, 17.113], [-5.902, 2.781, 18.65], [-1.182, 2.834, 18.66], [-5.275, 4.906, 18.462], [-0.472, 4.942, 18.437], [-2.323, 4.554, 18.48], [-7.122, 4.526, 18.483], [-1.868, 0.69, 18.468], [-6.628, 0.677, 18.48], [-4.783, 1.035, 18.505], [-9.573, 1.083, 18.486], [-2.432, 1.774, 19.942], [-7.204, 1.767, 19.936], [-3.484, 0.062, 20.016], [-8.356, 0.066, 20.05], [-4.608, 3.807, 19.885], [-9.469, 3.871, 19.906], [-4.318, 2.045, 19.928], [-9.088, 2.128, 19.903], [-2.765, 3.529, 19.919], [-7.587, 3.516, 19.911]]}}], "notes_on_the_results": {"notes": ["the search could add or remove atoms at the chemical potentials given, as if from a reservoir, and the interface energy includes what that gained; had the two crystals been their only source, with pure elements left over, the same cells would give 1.96 J/m², or less if those elements reacted in turn"]}, "run_times": ["structure search with the learned potential PET-MAD, 2 runs (133 to 195 atoms): 1,011 to 1,309 s each on 16 vCPUs (AMD EPYC).", "r²SCAN relaxation in our DFT code, 2 runs (133 to 195 atoms): 137 to 507 s each on 16 vCPUs (AMD EPYC).", "r²SCAN single point in our DFT code (133 atoms): 810 s on 16 vCPUs (AMD EPYC).", "r²SCAN single point in our DFT code (195 atoms): 267 s on 16 vCPUs (AMD EPYC)."]}